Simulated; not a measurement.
{"formula": "Zr2IrAu", "space_group": "P4/mmm", "property": "Mössbauer parameters", "of": {"nucleus": "197Au"}, "method": {"name": "r²SCAN", "program": "dft", "known_error": "Those of linear gold(I) were 11 to 38% too small, and those of square-planar gold(III) up to 1.9 mm/s off, most of all where the measured one is near zero. These runs use the DFT code's usual PAW data, as the ground state did."}, "notes": ["The hyperfine field rests on the calculated magnetic order, leaves out its orbital and dipolar parts, which can be as large, and isn't given as a value. It has hardly been tested at this nucleus, and may be several times off.", "Spin–orbit coupling is left out, which can move the gradients at and beside Ir and Au. In our tests it moved some heavy elements' by next to nothing, and Bi's in Bi₂Se₃ by over half.", "The gradients are those of the magnetic state, whose order, uneven filling of the orbitals or slight distortion can give a site a gradient or an asymmetry that the structure's symmetry forbids.", "The line was fitted to shifts from −1.47 to +2.45 mm/s, so one outside that range may be further off.", "The remaining notes are on the crystal's structure and ground state.", "The crystal lies 101 meV per atom above another structure of this formula, one from Alexandria in space group Amm2."], "caution": "The crystal's structure or ground state is in some doubt; see the notes after the results.", "structure": {"cell": {"a": 3.098, "c": 7.759}, "sites": [["Zr", "2g", 0, 0, 0.2334], ["Ir", "1c", 0.5, 0.5, 0], ["Au", "1d", 0.5, 0.5, 0.5]], "relaxed_in": "r²SCAN", "starting_structure": "a calculated one from the Alexandria database"}, "values": {"sites": {"Au": {"isomer_shift_mm_per_s": null, "quadrupole_splitting_mm_per_s": -0.74, "Vzz_1e21_V_per_m2": -6.95, "asymmetry": 0, "Vzz_axis": "along c", "contact_hyperfine_field_T": null}}}, "ground_state": {"method": "r²SCAN", "program": "dft", "energy_above_hull_meV_per_atom": 101, "magnetic_order": "ferromagnetic", "kind_of_order_is_decided_in_this_method": false}, "notes_on_the_results": {"notes": ["The parameters are for atoms at rest. Velocities are for the γ ray of 77.3 keV. The splitting has the sign of eQVzz, for the ground level's tabulated quadrupole moment Q of +547 mb (Stone, IAEA, INDC(NDS)-0833, 2021).", "At Au the isomer shift comes out as +4.91 mm/s.", "At Au the calculation gives a contact hyperfine field of −14.5 T, counted as positive along the crystal's net spin moment.", "By Löwdin's projections in the DFT code, Au's d orbitals hold 9.57 electrons, and dxy + dx²−y² − (dxz + dyz)/2 − dz² is +0.04, with z along the axis of Vzz. These counts move charge from anions to cations, so they compare only between sites with like neighbours, and to about 0.03 electron. A positive imbalance makes Vzz more positive, but uneven p orbitals, which aren't counted, often outweigh it.", "The isomer shift is against a source in Pt, from the density at the nucleus by a straight line that is fitted to the measured shifts of 12 sites. It misses those by nearly a fifth of their range, so the shift isn't given as a value.", "The remaining notes are on the crystal's structure and ground state.", "The crystal's relaxation began in space group Pmmm with 4 atoms in the primitive cell, and ended within 0.03 Å of the higher symmetry of space group P4/mmm.", "The magnetic order is undecided, since the lowest states are too close to rank with confidence. DFT often gives a metal weak moments that the real one lacks, so this one's may not be real."]}, "run_times": {"this_property": ["r²SCAN single point with electric field gradients (4 atoms, 12,960 k-points, spin-polarised): 3.1 min on 16 vCPUs (Intel Xeon).", "r²SCAN single point with electric field gradients on a coarser k-mesh as a check (4 atoms, 5,054 k-points, spin-polarised): 3.1 min on 16 vCPUs (Intel Xeon).", "r²SCAN single point (4 atoms, 2,700 k-points, spin-polarised): 19 s on 16 vCPUs (AMD EPYC).", "Together these used 1.8 vCPU-hours."]}}